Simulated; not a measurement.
{"step": "CHCCHCCH* + O* → CHCCHCC* + OH*", "face": "Ir(100)", "about": "Part of a network of reactions for the thermal atomic layer deposition of Ir on itself. The slab was cut from the crystal at rev-vdW-DF2's lattice (a = 3.859 Å), and is 7.7 Å thick, with its lowest 60% of atoms held. In rev-vdW-DF2 its surface energy is 22% above that of the lowest face that was tried, (111). In rev-vdW-DF2's tests of this slab with Cl, CO and an adatom, a finer k-mesh than the energies' moved an energy of adsorption by up to 0.009 eV (0.5%), a wider cell (where the site was the same) by 0.02 eV (0.9%), and more held layers by 0.06 eV (3.3%), where the percentages are of those energies' mean size. This face is as it was cut. A real clean Ir(100) takes on a denser, nearly hexagonal top layer, which many adsorbates undo, and which wasn't calculated.", "method": "Plane-wave PAW DFT in our DFT code. rev-vdW-DF2 made the structures and vibrations, from starts that learned potentials proposed, and r²SCAN+rVV10, optB88-vdW and RPBE are single points on those structures. optB88-vdW is close kin to rev-vdW-DF2, so their agreement shows little, and RPBE has no dispersion, so it binds large fragments too weakly. A star marks what is adsorbed. Each fragment is alone in its cell on a clean face, where a film that grows is crowded and rough. Energies are electronic, with no zero-point energy unless they say so. The slab is Ir80, with its lowest 48 atoms held, in a cell of 1.19 nm² by 25 Å, with a dipole correction. Its k-mesh is 2×2 shifted for structures and 3×3 shifted for energies, which are extrapolated from a Gaussian smearing of 0.2 eV. Each energy had a search for lower electronic states. rev-vdW-DF2's also tested for a magnet, and the other methods have spin only where it found one. Wavenumbers are with the slab held still, so by the reduced mass the stretch of a bond to one of its atoms is too low, by up to about half where that atom is much the lighter. Reactants and products are each at their lowest found, and apart, from runs that aren't among those timed here. Atoms count as bonded within 1.22 times the sum of their covalent radii plus 0.1 Å, and hollows of different stacking aren't told apart.", "search": "The learned potential PET-MAD began 18 scans and 40 guesses with the bonds half made, and refined the lowest, which it also tried at 24 other places. Another learned potential climbed from 32 copies of the lowest tops. DFT tried 4 of the lowest paths, and a lower one may exist. Moves between sites and conformers are taken to be faster than the step. One calculator jumped between all these structures, which is the likely cause of any warning on its trajectory's energy.", "known_errors": ["Against 15 barriers of small molecules on Ru, Rh, Ir and NiAl, derived from measurements (three are those of functionals that match molecular beams, one of them RPBE), the mean absolute error was 0.41 eV (46% of the mean size) in rev-vdW-DF2, 0.50 (55%) in r²SCAN+rVV10, 0.35 (39%) in optB88-vdW and 0.16 (18%) in RPBE. On average rev-vdW-DF2 put the 7 from the gas 0.56 eV (77%) too low, the 5 splittings on the surface 0.29 eV (31%) too low and the 3 recombinations 0.28 eV (22%) too high. In rev-vdW-DF2, 29 differences between them of over 0.2 eV (0.87 on average) were 58% off, and 86% had the right sign. So rev-vdW-DF2 missed our pass mark (0.2 eV and 25%, with differences under 50% off and 85% right in sign). RPBE met it. Trends between faces are barely tested. No measured case had a halogen, a precursor or a large ligand, or was on Mo or a silicide.", "A random 162 steps were searched again on PET-MAD alone, about three times as hard and from another seed. In rev-vdW-DF2 its top was over 0.1 eV lower (about 14% of a typical barrier) in 24, and that much higher in 11. Only 10 of the lower ones were converged saddles that lead to the products, and those were at most 0.5 eV lower.", "As a test of the program alone, VASP made r²SCAN+rVV10 single points on the same structures for 1099 steps of smaller fragments without spin. Its barriers differed from our DFT code's by a mean 0.004 eV (0.6% of their mean size), and by at most 0.03."], "outcome": "The top is a saddle that was converged on DFT's forces, with a negative curvature along its mode. DFT relaxations from its two sides gave the structures before and after it. Those could stop at 0.05 eV/Å, so either may be a shelf and no true minimum.", "top_above_the_reactants_eV": {"rev-vdW-DF2": 0.89, "r²SCAN+rVV10": 0.96, "optB88-vdW": 0.92, "RPBE": 1.0, "range": "0.11 eV, 12% of their mean size (0.07 eV without RPBE)"}, "reaction_energy_eV": {"rev-vdW-DF2": 0.25, "r²SCAN+rVV10": 0.15, "optB88-vdW": 0.28, "RPBE": 0.24, "range": "0.13 eV, 57% of their mean size (0.13 eV without RPBE)", "signs": "agree"}, "rates": {"about": "By transition-state theory, at kT/h over the highest in free energy of the top and the two sides, with no tunnelling, diffusion or count of equivalent paths. Where two fragments meet, a constant is per site, and is to be multiplied by both coverages. The adsorbate's atoms vibrate harmonically on a rigid slab, with imaginary modes and those under 50 cm⁻¹ raised to that, which understates the entropy of what is loosely bound.", "°C": [200, 300, 400], "forward": {"rev-vdW-DF2_zero_point_change_to_the_top_eV": -0.14, "rev-vdW-DF2_prefactor_over_the_top_at_300_°C_per_s": "7.9e+12", "log10_rate_constant_per_s": {"rev-vdW-DF2": [4.8, 6.3, 7.3], "r²SCAN+rVV10": [4.2, 5.7, 6.8], "optB88-vdW": [4.6, 6.1, 7.2], "RPBE": [3.7, 5.3, 6.5], "range": [1.1, 1.0, 0.8], "range_without_RPBE": [0.6, 0.6, 0.5]}}, "backward": {"rev-vdW-DF2_zero_point_change_to_the_top_eV": -0.15, "rev-vdW-DF2_prefactor_over_the_top_at_300_°C_per_s": "4.9e+12", "log10_rate_constant_per_s": {"rev-vdW-DF2": [7.3, 8.3, 9.0], "r²SCAN+rVV10": [5.7, 6.9, 7.8], "optB88-vdW": [7.5, 8.4, 9.1], "RPBE": [6.2, 7.3, 8.2], "range": [1.8, 1.5, 1.3], "range_without_RPBE": [1.8, 1.5, 1.3]}}}, "in_rev-vdW-DF2": {"apart": {"CHCCHCCH*": "C to 2 Ir (×4); C to 1 Ir", "O*": "O to 2 Ir", "CHCCHCC*": "C to 2 Ir (×4); C to 1 Ir", "OH*": "O to 2 Ir"}, "along_the_path": {"before": {"eV_against_the_top_on_the_structures_mesh": -0.55, "parting_C1–H2_Å": 1.1, "forming_H2–O9_Å": 2.58, "bonded": "C to 2 Ir (×4); C to 1 Ir; O to 2 Ir"}, "top": {"eV_against_the_top_on_the_structures_mesh": 0.0, "parting_C1–H2_Å": 1.33, "forming_H2–O9_Å": 1.26, "bonded": "C to 2 Ir (×3); C to 1 Ir (×2); O to 2 Ir"}, "after": {"eV_against_the_top_on_the_structures_mesh": -0.45, "parting_C1–H2_Å": 2.34, "forming_H2–O9_Å": 0.98, "bonded": "C to 2 Ir (×3); C to 1 Ir (×2); O to 2 Ir"}}, "at_the_top": {"bonds_to_the_slab_Å": {"C1–Ir(s)": [2.02, 2.2], "C3–Ir(s)": [2.06], "C4–Ir(s)": [2.17], "C6–Ir(s)": [2.05, 2.16], "C7–Ir(s)": [2.1, 2.13], "O9–Ir(s)": [2.02, 2.02]}, "own_bonds_Å": {"C1–H2": 1.33, "C1–C3": 1.34, "C3–C4": 1.45, "C4–H5": 1.09, "C4–C6": 1.45, "C6–C7": 1.47, "C7–H8": 1.1}, "bader_charge_e": -1.25, "bader_charges_e": {"C1": -0.32, "H2": 0.42, "C3": -0.21, "C4": -0.04, "H5": 0.1, "C6": -0.21, "C7": -0.23, "H8": 0.08, "O9": -0.84}, "work_function_eV": {"clean": 5.81, "with_it": 5.29}, "d_band_centre_of_the_bonded_atoms_when_clean_eV": -2.02, "largest_move_of_a_slab_atom_Å": 0.2, "wavenumbers_cm-1": "1298i 207 252 323 340 370 385 407 467 471 497 526 548 564 610 741 788 913 989 1055 1165 1175 1270 1275 1525 2982 3044", "structure_Å": "C1 0.00 0.00 1.60; H2 -0.06 1.30 1.86; C3 -0.86 -1.01 1.81; C4 -1.02 -2.42 2.10; H5 -1.75 -2.74 2.86; C6 -0.10 -3.36 1.48; C7 -0.13 -4.83 1.54; H8 -0.15 -5.36 2.50; O9 -0.15 2.51 1.51; Ir(s) 1.31 -0.09 0.07; Ir(s) -1.66 -0.10 0.15; Ir(s) -1.64 -2.82 0.07; Ir(s) 1.26 -2.82 0.05; Ir(s) 1.19 -5.50 0.05; Ir(s) -1.51 -5.50 0.06; Ir(s) 1.28 2.67 0.08; Ir(s) -1.59 2.66 0.09"}}, "run_times": ["a search for a fragment's poses with the learned potential PET-MAD (88 atoms): 477 s on 16 vCPUs (Intel Xeon).", "a search for a step's saddles with the learned potential PET-MAD (89 atoms): 463 s on 16 vCPUs (Intel Xeon).", "rev-vdW-DF2 search for a saddle and its ends in our DFT code, with the learned potential PET-MAD choosing the steps, 2 runs (89 atoms): 922 to 1,152 s each on 16 vCPUs (AMD EPYC).", "rev-vdW-DF2 relaxation of a slab in our DFT code (80 atoms): 58 s on 16 vCPUs (Intel Xeon).", "rev-vdW-DF2 single point on a slab in our DFT code, with a search for lower electronic states, 3 runs (80 to 89 atoms): 29 to 641 s each on 16 vCPUs (AMD EPYC).", "r²SCAN+rVV10 single point on a slab in our DFT code, with a search for lower electronic states, 2 runs (80 to 89 atoms): 193 to 252 s each on 16 vCPUs (AMD EPYC).", "optB88-vdW single point on a slab in our DFT code, with a search for lower electronic states, 2 runs (80 to 89 atoms): 49 to 144 s each on 16 vCPUs (AMD EPYC, Intel Xeon).", "RPBE single point on a slab in our DFT code, with a search for lower electronic states, 2 runs (80 to 89 atoms): 56 to 117 s each on 16 vCPUs (AMD EPYC, Intel Xeon).", "searches for saddles and their ends with a learned potential, and not DFT (89 atoms): 4 s on one shared H100.", "rev-vdW-DF2 force constants of an adsorbate by finite differences in our DFT code, 2 runs (89 atoms): 630 to 903 s each on 16 vCPUs (AMD EPYC, Intel Xeon)."]}